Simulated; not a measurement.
{"formula": "CaMgPtIn", "space_group": "Cmc2_1", "property": "electric field gradients and quadrupole couplings", "method": {"name": "r²SCAN", "program": "dft", "known_error": "These runs use's own PAW data, which differ from the ground state's."}, "notes": ["The gradients are for atoms at rest. Vzz is the tensor's principal value of largest size. A coupling is the size of eQVzz/h, for the isotope's tabulated quadrupole moment Q (Stone, IAEA, INDC(NDS)-0833, 2021).", "Spin–orbit coupling is left out, which can move the gradients at and beside Pt and In. In our tests it moved some heavy elements' by next to nothing, and Bi's in Bi₂Se₃ by over half.", "We haven't compared a gradient at Pt with measurement, so the known error doesn't cover it."], "caution": "Some of these results are doubtful; see the notes after them.", "structure": {"cell": {"a": 4.272, "b": 10.344, "c": 8.098}, "sites": [["Ca", "4a", 0, 0.0609, 0], ["Mg", "4a", 0, 0.3403, 0.1942], ["Pt", "4a", 0, 0.2251, 0.5023], ["In", "4a", 0, 0.3579, 0.8032]], "relaxed_in": "r²SCAN", "starting_structure": "a calculated one from the Open Quantum Materials Database"}, "values": {"sites": {"Ca": {"Vzz_1e21_V_per_m2": 3.18, "asymmetry": 0.87, "isotope": "43Ca", "quadrupole_coupling_size_MHz": 3.14, "highest_NQR_line_MHz": 0.618}, "Mg": {"Vzz_1e21_V_per_m2": 1.01, "asymmetry": 0.67, "isotope": "25Mg", "quadrupole_coupling_size_MHz": 4.86, "highest_NQR_line_MHz": 1.36}, "Pt": {"Vzz_1e21_V_per_m2": 21.4, "asymmetry": 0.65, "Vzz_axis": "at 66° to its shortest bond (to Mg)"}, "In": {"Vzz_1e21_V_per_m2": -5.39, "asymmetry": 0.38, "isotope": "115In", "quadrupole_coupling_size_MHz": 101, "highest_NQR_line_MHz": 16.6}}}, "ground_state": {"method": "r²SCAN", "program": "dft", "energy_above_hull_meV_per_atom": 0, "magnetic_order": "none"}, "notes_on_the_results": {"notes": ["By Löwdin's projections in the DFT code, Pt's d orbitals hold 9.27 electrons, and dxy + dx²−y² − (dxz + dyz)/2 − dz² is −0.06, with z along the axis of Vzz. These counts move charge from anions to cations, so they compare only between sites with like neighbours, and to about 0.03 electron. A positive imbalance makes Vzz more positive, but uneven p orbitals, which aren't counted, often outweigh it.", "The gradient at Pt is what is left of large parts that cancel.", "At Ca, Mg and In, a coarser mesh of k-points may change the gradient by up to a quarter, or by 0.04 × 10²¹ V/m² where it is small.", "Where the asymmetry is near 1, Vzz's sign and axis say little."]}, "run_times": {"this_property": ["r²SCAN single point with electric field gradients (8 atoms, 2,240 k-points): 2.1 min on 4 vCPUs (Intel Xeon).", "r²SCAN single point with electric field gradients on a coarser k-mesh as a check (8 atoms, 1,024 k-points): 2.1 min on 4 vCPUs (Intel Xeon).", "r²SCAN single point (8 atoms, 480 k-points): 45 s on 4 vCPUs (AMD EPYC).", "Together these used 20 vCPU-minutes."]}}